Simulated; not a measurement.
{"formula": "Rb2CaCu2Cl6", "space_group": "C2/m", "property": "band gap", "method": {"name": "HSE06, without phonons or spin–orbit coupling, but for the values that name the coupling", "program": "dft"}, "notes": ["Coordinates of k are in the reciprocal axes of the conventional cell.", "The remaining notes are on the crystal's structure and ground state.", "r²SCAN binds monovalent Cu in halides too weakly against divalent Cu and the metal, by 0.3 to 0.5 eV for each Cu atom in our tests against measurement. So it makes the real CuCl, CuBr and CuI unstable, and halides with less Cu too stable."], "structure": {"cell": {"a": 12.698, "b": 7.311, "c": 7.489, "beta": 121.3}, "sites": [["Rb", "4i", 0.2326, 0, 0.7115], ["Ca", "2a", 0, 0, 0], ["Cu", "4i", 0.4478, 0, 0.2968], ["Cl", "4i", 0.2458, 0, 0.1628], ["Cl", "8j", 0.0465, 0.247, 0.3007]], "relaxed_in": "r²SCAN+rVV10", "starting_structure": "a calculated one from the Alexandria database"}, "values": {"band_gap_eV": 4.19, "gap_type": "indirect", "valence_top_at": "zone-boundary point k = (0, 0, 0.5)", "conduction_bottom_at": "Γ", "least_direct_gap_eV": 4.26, "least_direct_gap_at": "Γ", "band_gap_with_spin_orbit_eV": 4.16}, "ground_state": {"method": "r²SCAN+rVV10", "program": "dft", "energy_above_hull_meV_per_atom": 46, "band_gap_eV": 2.8, "magnetic_order": "none"}, "notes_on_the_results": {"notes": ["The gap with spin–orbit coupling is HSE06's, less the 0.03 eV that the coupling takes from the gap in r²SCAN on this structure."], "on_the_method": {"known_error": "In our tests on ten ionic halides to which it gave 4 to 6 eV, HSE06 was 1.1 to 2.6 eV narrower than the measured band gap."}}, "run_times": {"this_property": ["HSE06 single point with band energies (11 atoms, 36 k-points, bands at 4 k-points): 26 s on 16 vCPUs (Intel Xeon).", "r²SCAN single point, 2 runs (11 atoms): 8 s (36 k-points) and 17 s (5×5×5 k-mesh) on 4 vCPUs (Intel Xeon).", "r²SCAN single point with band energies (11 atoms, 36 k-points, bands at 85 k-points): 5 s on 16 vCPUs (AMD EPYC).", "r²SCAN single point with band energies (11 atoms, 36 k-points, bands at 21 k-points): 15 s on 4 vCPUs (Intel Xeon).", "r²SCAN+SOC single point with band energies (11 atoms, 36 k-points, with a search for the band edges over many further k-points): 13 s on 16 vCPUs (Intel Xeon).", "Together these used 14 vCPU-minutes.", "Of these, the runs added for a study of the band edges with spin–orbit coupling (methods run: r²SCAN, r²SCAN+SOC) used 7.5 vCPU-minutes.", "A calculation may also rest on runs that weren't added for it."]}}